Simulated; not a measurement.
{"formula": "CsSnCl3", "space_group": "Pm-3m", "property": "the gap's shift by zero-point motion and by warming, and its slope", "method": {"name": "the gap with temperature, starting from the crystal as relaxed in r²SCAN+rVV10", "program": "VASP 6.6.1; our DFT code; the learned potential PET-OMAD; the learned potential PET-MAD", "settings": {"functional": "r2SCAN"}, "run_in": "r²SCAN", "in_general": "Second-order perturbation theory (Allen, Heine and Cardona, non-adiabatic) shifts the ground state's band edges by PBEsol's or r²SCAN's harmonic phonons, corrected for long polar waves. Thermal expansion comes from a learned potential, which relaxes the crystal itself, and its effect from the ground state's method. Anharmonicity, spin–orbit coupling and excitons are omitted. PBE's zero-point shifts mostly lie within 25% of measured ones (Miglio and others, 2020), and slopes are usually too gentle. A run that names no functional takes r²SCAN where the tool allows that for the crystal, and otherwise PBEsol. In our tests on 15 crystals, r²SCAN's zero-point shifts were 40% over measured ones at the median. PBEsol's shifts are ABINIT's or Quantum ESPRESSO 7.5's, with our own pseudopotentials. r²SCAN's are VASP's, from displaced supercells. Our scripts join the sums and work out α, the expansion, supercells' force constants and, outside ABINIT, the longest waves."}, "structure": {"cell": {"a": 5.521}, "sites": [["Cs", "1a", 0, 0, 0], ["Sn", "1b", 0.5, 0.5, 0.5], ["Cl", "3c", 0, 0.5, 0.5]], "relaxed_in": "r²SCAN+rVV10", "starting_structure": "a calculated one from the Materials Project"}, "values": {"zero-point_shift_of_the_gap_with_r²SCAN's_phonons_in_meV": null, "shift_of_the_gap_at_300_K_from_the_static_crystal's_with_r²SCAN's_phonons_in_meV": null, "change_of_the_gap_with_temperature_near_300_K_with_r²SCAN's_phonons_in_meV/K": null, "change_of_the_gap_with_temperature_near_300_K_at_a_fixed_lattice_with_r²SCAN's_phonons_in_meV/K": null, "zero-point_shift_of_the_gap_at_a_fixed_lattice_with_r²SCAN's_phonons_in_meV": null, "shift_of_the_gap_at_300_K_at_a_fixed_lattice_with_r²SCAN's_phonons_in_meV": null, "band_gap_at_300_K_with_r²SCAN's_phonons_in_eV": null, "Fröhlich_coupling_α_of_the_more_strongly_coupled_carrier_with_r²SCAN's_phonons": null}, "notes_on_the_results": {"notes": ["The gap with temperature, by the non-adiabatic theory of Allen, Heine and Cardona in VASP, with r²SCAN's electrons and harmonic phonons in the ground state's own cell: no result. In r²SCAN it has an imaginary phonon, of 2i meV, away from Γ, so there are no harmonic vibrations to average over. So soft a mode depends on the functional and the meshes, and needn't mean that the crystal distorts. That phonon's wave vector is (0.5, 0.5, 0.5), in the reciprocal axes of the printed cell."]}, "run_times": {"this_calculation": ["Our DFT code, r²SCAN single point (5 atoms, 128 k-points): 8 s on 4 vCPUs (Intel Xeon).", "Our DFT code, r²SCAN DFPT permittivity and Born charges with their ground state (5 atoms, 128 k-points, 432-point k-mesh for the density and further k-points of its own for the field's response): 54 s on 4 vCPUs (Intel Xeon Platinum 8488C).", "The learned potential PET-OMAD, relaxation, and quasi-harmonic phonons in supercells (5-atom unit cell): 23 s on 4 vCPUs (AMD EPYC).", "The learned potential PET-MAD, relaxation, and quasi-harmonic phonons in supercells (5-atom unit cell): 25 s on 4 vCPUs (AMD EPYC)."]}}